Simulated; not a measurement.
{"formula": "YbIn3", "space_group": "Pm-3m", "property": "the elastic constants, and the bulk, shear and Young's moduli, in a hybrid", "method": {"name": "small strains in a hybrid, starting from the crystal as relaxed in r²SCAN0", "program": "dft", "run_in": "r²SCAN0", "as_run": ["The DFT code strained the relaxed crystal in r²SCAN0. Its stresses are corrected for a coarse k-mesh by runs of r²SCAN. r²SCAN has next to no gap there, so a second coarse mesh checks that correction. With unscreened exchange a metal's shear constants may be further off."], "in_general": "The crystal is strained slightly along each independent direction, in the hybrid that relaxed it and its own magnetic order. Each cell's atoms are relaxed on a coarse k-mesh, and r²SCAN's change of stress on a fine one corrects for that, except in a magnetic or correlated insulator, or where a strain nearly closes r²SCAN's gap. The moduli are Hill's means at 0 K. The DFT code relaxes the crystal and each strained cell's atoms, and gives the stresses. Our own scripts combine them and fit the constants."}, "notes": ["The DFT code strained the relaxed crystal in r²SCAN0. Its stresses are corrected for a coarse k-mesh by runs of r²SCAN. r²SCAN has next to no gap there, so a second coarse mesh checks that correction. With unscreened exchange a metal's shear constants may be further off."], "values": {"bulk_modulus_in_GPa": 45, "shear_modulus_in_GPa": 33, "Young's_modulus_in_GPa": 79}, "structure": {"cell": {"a": 4.628}, "sites": [["Yb", "1a", 0, 0, 0], ["In", "3c", 0, 0.5, 0.5]], "relaxed_in": "r²SCAN0", "starting_structure": "a measured one from the Crystallography Open Database"}, "notes_on_the_results": {"notes": ["Elastic constants in GPa (atoms relaxed under strains of about 2%): C₁₁ = 80.0, C₁₂ = 27.2, C₄₄ = 37.5.", "A polycrystal, by Hill's mean: bulk modulus 44.8 GPa, shear modulus 32.6 GPa, Young's modulus 78.6 GPa, Poisson's ratio 0.21.", "With 500 k-points on the coarse mesh in place of 256, the bulk and shear moduli are 47.1 and 36.6 GPa, and single strains' stiffnesses move by up to 22%.", "Held at r²SCAN0's lattice and not its own, and with its atoms relaxed, r²SCAN gives a bulk modulus of 48.0 GPa and a shear modulus of 31.2 GPa."], "on_the_method": {"caveats": ["With 500 k-points on the coarse mesh in place of 256, the bulk and shear moduli are 47.1 and 36.6 GPa, and single strains' stiffnesses move by up to 22%."]}}, "run_times": {"this_calculation": ["r²SCAN relaxation in a fixed cell for the elastic constants, 3 runs (4 atoms, 16×16×16 k-mesh, 1 step): 6 to 22 s each on 16 vCPUs (AMD EPYC), summing to 47 s.", "r²SCAN0 relaxation in a fixed cell for the elastic constants, 2 runs (4 atoms, 256 k-points, 1 step): 57 s to 3.7 min each on 16 vCPUs.", "r²SCAN single point for the elastic constants, 4 runs (4 atoms): from 6 s (256 k-points) to 9 s (500 k-points) on 4 vCPUs (AMD EPYC), summing to 30 s.", "r²SCAN single point for the elastic constants, 2 runs (4 atoms, 16×16×16 k-mesh): 15 to 16 s each on 16 vCPUs (AMD EPYC).", "r²SCAN0 single point for the elastic constants, 2 runs (4 atoms, 500 k-points): 64 s to 3.2 min each on 16 vCPUs (AMD EPYC).", "Together these used 2.8 vCPU-hours."]}}